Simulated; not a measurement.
{"formula": "HoPtIn", "space_group": "P-62m", "property": "relaxed structure and formation energy", "method": {"name": "r²SCAN", "program": "our DFT code", "known_error": "On compounds of trivalent lanthanides with 4f in the core in our tests, it missed measured volumes by 1.5% and five formation enthalpies by 0.1 eV per atom on average. Its competing phases and elements may have used one too. Put on one zero, their energies agreed within 0.13 meV per atom in nine of ten, but about one magnetic run in fifty ended in another state."}, "notes": ["A learned potential took the relaxation's first steps, and DFT finished it. No distortion of lower symmetry was looked for, except any that an order of spins or orbitals brings, so the crystal may be unstable against one.", "The values with spin–orbit coupling rest on a further run, with no atom moved. All the others leave it out. In our tests on six compounds, our DFT code and VASP differed by 0.01 eV per atom on average in the coupling's effect on the formation energy. The coupling's change in the states at the Fermi level is from a coarse mesh of k-points, which in our tests left it up to 0.06 per eV per atom off.", "The hull is built from a list of measured and predicted phases of these elements, in the same method. Most of those were relaxed by a learned potential and then loosely by DFT, which in a few left the potential's cell as it was.", "The states at the Fermi level are averaged over about 0.1 eV.", "A label such as Pt1 counts that element's sites, in the structure's order.", "The formation energy is relative to hcp Ho (taken without spin, though weak 5d moments would lower it by about 20 meV per atom), fcc Pt and tetragonal In.", "Ho is calculated as trivalent, with its 4f electrons held in the core, so their moment and levels are left out. Its PAW file is pslibrary's, regenerated with an added f projector that was set by agreement with VASP.", "Holding 4f in the core leaves false steps in formation energy from one lanthanide to the next. The energy above the hull mostly cancels these steps. A frozen 4f shell overstates the lanthanides' contraction. In our r²SCAN tests against measured cells, insulators' volumes were typically 2% too large with Pr or Nd and 1 to 2% too small with Dy to Tm, against 0.5% too large with Y, La or Lu.", "Its values with spin–orbit coupling are our DFT code's without it, plus the changes that VASP finds in r²SCAN, since our DFT code can't add it with our PAW files that hold 4f electrons in the core."], "caution": "Some of these results are doubtful; see the notes after them.", "values": {"formation_energy_eV_per_atom": -1.146, "energy_above_hull_meV_per_atom": 0, "band_gap_eV": 0.0, "states_at_fermi_level_per_eV_per_atom": 0.78, "unenhanced_sommerfeld_coefficient_mJ_per_K2_per_mol_of_atoms": 1.85, "density_g_per_cm3": 12.34, "volume_Å3_per_atom": 21.31, "magnetic_order_without_4f_moments": "none", "formation_energy_with_spin_orbit_eV_per_atom": -1.134, "band_gap_with_spin_orbit_eV": 0.0, "states_at_fermi_level_with_spin_orbit_per_eV_per_atom": 0.72, "dimensions_of_bonding": 3, "is_polar": false, "nearest_neighbours_Å": {"Pt–In": 2.76, "Ho–Pt": 3.0}, "neighbours": {"Ho": "5 Pt (4 at 3.00 and 1 at 3.09 Å) and 6 In (2 at 3.17 and 4 at 3.32 Å)", "Pt1": "6 In at 2.76 Å and 3 Ho at 3.09 Å", "Pt2": "3 In at 2.85 Å and 6 Ho at 3.00 Å", "In": "4 Pt (2 at 2.76 and 2 at 2.85 Å) and 6 Ho (2 at 3.17 and 4 at 3.32 Å)"}, "shortest_distances_of_other_pairs_Å": {"In–In": 3.44, "Ho–Ho": 3.82, "Pt–Pt": 3.82}, "lowest_mixture_of_other_formulas": [{"formula": "Ho2Pt2In", "space_group": "P4/mbm", "share_of_atoms": 0.556, "formation_energy_eV_per_atom": -1.234, "structure_is_by_analogy": true}, {"formula": "Ho3Pt2In4", "space_group": "P-6", "share_of_atoms": 0.333, "formation_energy_eV_per_atom": -0.98, "structure_is_by_analogy": true}, {"formula": "PtIn2", "space_group": "Fm-3m", "share_of_atoms": 0.111, "formation_energy_eV_per_atom": -0.608, "structure_is_from": "the Materials Project"}], "energy_above_that_mixture_meV_per_atom": -67}, "structure": {"cell": {"a": 7.611, "c": 3.823}, "sites": [["Ho", "3f", 0.4059, 0, 0], ["Pt", "1a", 0, 0, 0], ["Pt", "2d", "1/3", "2/3", 0.5], ["In", "3g", 0.7389, 0, 0.5]], "relaxed_in": "r²SCAN", "before_relaxation": {"source": "a calculated one from the Materials Project", "space_group": "P-62m", "cell": {"a": 7.607, "c": 3.836}, "sites": [["Ho", "3f", 0.4063, 0, 0], ["Pt", "1a", 0, 0, 0], ["Pt", "2d", "1/3", "2/3", 0.5], ["In", "3g", 0.7387, 0, 0.5]]}}, "measured": ["The measured magnetic order is ferromagnetic, by neutron diffraction, on a single crystal, at low temperature (Pooley, thesis, 2010). The calculation holds the 4f electrons of Ho in the core, and so leaves out their moments.", "The measured Curie temperature is 23.1 K (quoted by Baran et al., Journal of Magnetism and Magnetic Materials, 2010). The calculation holds the 4f electrons of Ho in the core, and so leaves out their moments.", "The measured effective moment of the f ion is 10.5 μB, from the magnetic susceptibility, on a single crystal (Morosan et al., arXiv:cond-mat/0502131, 2005).", "A real order can be non-collinear, or repeat over a longer distance than any of the few arrangements that are calculated."], "notes_on_the_results": {"notes": ["Learned potentials relaxed some other structures of this formula and put them higher, and DFT didn't calculate them, so one may still be lower. The nearest is in space group Pnma, and is estimated to lie about 20 meV per atom higher.", "The relaxed crystal is itself among the listed phases, one from the Materials Project, and the Materials Project or the COD lists a sample in its space group.", "No lower state came from starting with parallel or opposed spins."]}, "run_times": {"relaxation_and_ground_state": ["The learned potential PET-OMat, first guess at the structure, which DFT may not use (9 atoms): 13 s on 4 vCPUs (AMD EPYC).", "Our DFT code, r²SCAN single point, 11 runs: from 12 s (9 atoms, 225 k-points, light settings) to 45 s (18 atoms, 5×5×5 k-mesh, spin-polarised, light settings) on 4 vCPUs (AMD EPYC), summing to 4.0 min.", "Our DFT code, r²SCAN single point, 3 runs (18 atoms, spin-polarised, light settings): from 17 s (5×5×5 k-mesh) to 33 s (180 k-points) on 16 vCPUs (AMD EPYC), summing to 80 s.", "Our DFT code, r²SCAN relaxation (9 atoms, 250 k-points, 6 steps): 34 s on 4 vCPUs (AMD EPYC).", "Our DFT code, r²SCAN relaxation (9 atoms, 637 k-points, 6 steps): 16 s on 16 vCPUs (AMD EPYC).", "Our DFT code, r²SCAN single point with band energies (9 atoms, 250 k-points, bands at 128 k-points): 13 s on 16 vCPUs (AMD EPYC)."]}}